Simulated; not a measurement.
{"formula": "Ba2In2O5", "space_group": "Pmm2", "property": "band gap under pressure", "method": {"name": "r²SCAN, from cells of slightly less and more volume with the shape and atoms relaxed, at 0 K", "program": "dft", "known_error": "In our tests of r²SCAN on nine mostly stiff crystals without moments, the gap's dE/d ln V was on average 1.0 eV from the measured one and its dE/dP 7 meV per GPa, though a soft crystal's error per GPa can be many times that."}, "notes": ["The remaining notes are on the crystal's structure and ground state.", "The gap of an oxide of Zn, Cd, In or tetravalent Sn in r²SCAN is often half the real one."], "caution": "Some of these results are doubtful; see the notes after them.", "structure": {"cell": {"a": 4.12, "b": 8.627, "c": 4.253}, "sites": [["Ba", "2g", 0, 0.2176, 0], ["In", "1c", 0.5, 0, 0.4905], ["In", "1d", 0.5, 0.5, 0.5727], ["O", "1a", 0, 0, 0.5058], ["O", "1b", 0, 0.5, 0.7631], ["O", "1c", 0.5, 0, 0.9905], ["O", "2h", 0.5, 0.2723, 0.4477]], "relaxed_in": "r²SCAN", "starting_structure": "a calculated one from the Alexandria database"}, "values": {"gap_slope_with_pressure_meV_per_GPa": -7.6, "gap_slope_with_log_volume_eV": 0.82, "least_direct_gap_slope_with_log_volume_eV": -4.05, "hydrostatic_bulk_modulus_GPa": 107}, "ground_state": {"method": "r²SCAN", "program": "dft", "energy_above_hull_meV_per_atom": 60, "band_gap_eV": 0.91, "magnetic_order": "none"}, "notes_on_the_results": {"notes": ["With 2% less and more volume (steps of 0.02 in ln V), and the shape and atoms relaxed, the pressure changes by +2.25 and −2.04 GPa, which is a bulk modulus of 107 GPa. Each 1% of volume changes a by 0.24%, b by 0.28% and c by 0.48%.", "The r²SCAN gap changes by −19 meV when squeezed and by +14 meV when stretched, so dE/d ln V is 0.82 eV and dE/dP is −7.6 meV per GPa.", "The least direct gap changes by +80 meV when squeezed and by −82 meV when stretched, so its dE/d ln V is −4.05 eV and its dE/dP is 37.7 meV per GPa.", "A slope of under 1 eV in the volume is within the method's error, so even its sign is unsure.", "The remaining notes are on the crystal's structure and ground state.", "Another structure of this formula, one from the Materials Project in space group Ima2, lies 59 meV per atom below the crystal."]}, "run_times": {"this_property": ["r²SCAN relaxation in a fixed cell, 6 runs (9 atoms, 252 k-points): from 8 s (1 step) to 14 s (4 steps) on 16 vCPUs (AMD EPYC), summing to 65 s.", "r²SCAN single point with band energies, 3 runs (9 atoms, bands at 57 k-points): from 33 s (64 k-points) to 35 s (144 k-points) on 4 vCPUs (Intel Xeon), summing to 1.7 min.", "Together these used 24 vCPU-minutes."]}}